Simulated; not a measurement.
{"formula": "K2Sn(NH2)6", "space_group": "R-3", "property": "point defect", "of": {"defect": "Al on Sn's site"}, "method": {"name": "HSE06 supercell at one k-point, with the atoms held where r²SCAN left them after a search in PBEsol, and corrected for its size", "program": "VASP 6.6.1, with our DFT code for the band gap and the permittivities, and pydefect 0.10.1 for the correction", "known_error": "Only two deep acceptors' levels were checked, which were 0.06 and 0.13 eV deeper than measured; it binds localised holes less deeply than our study in r²SCAN, by up to 2 eV in the widest gaps."}, "notes": ["Charges from +1 to −1 were calculated, in a supercell of 84 atoms whose images lie 9.9 Å apart. There, at one mean-value k-point, away from Γ, VASP relaxed ten defect structures with PBEsol, and then, with r²SCAN, the best at each charge that the defect held. A relaxation stops, often at its first step in the second functional, once it is predicted to gain under 4 meV more in the first or 8 meV in the second, and that gain is counted. One that runs out of steps may have up to 50 meV left. The size correction (after Kumagai and Oba) uses a static permittivity of 4.7 to 5.3 by axis.", "VASP then ran HSE06 on three of the defect's structures and on the perfect cell, with the atoms held. Those are the states that were stable in r²SCAN or might become so, and the hybrid hasn't tested any other charge. The valence-band top is the perfect cell's highest level, moved by r²SCAN's step from its k-point to the true top, and the gap of 3.8 eV is HSE06's by our DFT code. These values leave out spin–orbit coupling, which hardly changes the ground state's gap.", "This Al has no valence electron left to give once the defect's charge is −1, so at +1 the further holes are on the host's atoms. Only the nearest neighbours are listed, so longer bonds may be left out.", "The remaining notes are on the crystal's structure and ground state.", "The gap in r²SCAN is typically 20 to 30% too narrow, by our tests."], "caution": "Some of these results are doubtful; see the notes after them.", "values": {"host_band_gap_eV": 3.84, "stable_charges": [1, -1], "transition_levels": [{"charges": "+1/-1", "above_valence_band_eV": 2.08, "below_conduction_band_eV": 1.75}]}, "structure": {"cell": {"a": 6.317, "c": 20.026}, "sites": [["K", "6c", 0, 0, 0.178], ["Sn", "3a", 0, 0, 0], ["N", "18f", 0.003, 0.2795, 0.0657], ["H", "18f", 0.0421, 0.7636, 0.2957], ["H", "18f", 0.0692, 0.5534, 0.2584]], "relaxed_in": "r²SCAN", "starting_structure": "a calculated one from the Materials Project"}, "ground_state": {"method": "r²SCAN", "program": "our DFT code", "energy_above_hull_meV_per_atom": 0, "magnetic_order": "none"}, "notes_on_the_results": {"notes": ["As the Fermi level rises through the gap, the defect's charge goes from +1 to −1. (+1/−1) lies 2.08 eV above the valence-band top and 1.75 eV below the conduction-band bottom. It takes more than one electron at once (negative U), and there the charge 0 lies 0.46 eV higher.", "Counting from the valence-band top, the study from r²SCAN's energies, in the same gap, has (+1/0) unsettled at 1.37 eV; (0/−1) at 2.41 eV. That study's energy at a charge of 0 isn't plain r²SCAN's, whose self-interaction tends to spread a carrier. The trapped hole's energy is taken from its orbital, as calculated in the same structure without that carrier.", "At a charge of −1, it has 6 N at 2.07 Å and 12 H at 2.56 Å, where Sn had 6 N at 2.19 Å and 12 H at 2.67 Å. At a charge of +1, it has 5 N at 1.85 to 2.18 Å and 11 H at 2.42 to 2.71 Å, where Sn had 6 N at 2.19 Å and 12 H at 2.67 Å (of which 1 N is now 2.93 Å away and 1 H is now 3.74 Å away), and lies 0.6 Å off the site, and 3 H atoms have moved 1.0 to 1.2 Å off their sites, and two N have formed a bond of 1.45 Å.", "At a charge of +1, HSE06 leaves a force of 0.8 eV/Å, net of any in the perfect cell, on an atom, so that state might gain up to some tenths of an eV by relaxing. With self-interaction taken out, the study in r²SCAN traps a hole 2.41 eV from the valence-band top, at a charge of 0. Methods can differ by half an eV or more on such a carrier, even on one structure.", "HSE06 often makes so wide a gap too narrow, by a few tenths of an eV or, in the widest, by over 2 eV, so levels may lie further from one edge or both than is given, and one just inside the true gap may be missed."]}, "run_times": {"this_property": ["Our DFT code, r²SCAN single point (21 atoms, 50 k-points): 6 s on 4 vCPUs (AMD EPYC).", "Our DFT code, HSE06 single point (21 atoms, 50 k-points): 31 s on 16 vCPUs (AMD EPYC).", "Our DFT code, r²SCAN single point with band energies (21 atoms, 98 k-points, bands at 4 k-points): 9 s on 4 vCPUs (AMD EPYC).", "Our DFT code, r²SCAN DFPT Γ-point phonons, permittivity and Born charges with their ground state (21 atoms, 81 k-points, further k-points of its own for the field's response): 32 s on 16 vCPUs (AMD EPYC).", "pydefect, finite-size charge corrections, 15 runs: 2 to 3 s each on 4 vCPUs (AMD EPYC), summing to 37 s.", "Its runs, timed or not, include those on the perfect crystal, and the semilocal search for the defect's structures."]}}